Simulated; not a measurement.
{"formula": "BaLa3Ag4", "space_group": "P4/mmm", "property": "plasma frequency and Fermi velocity", "method": {"name": "r²SCAN", "program": "The DFT code and BoltzTraP2 26.3.1", "known_error": "In our tests on 28 metals, its plasma frequencies missed the measured ones by 13% in the median and were mostly too high, most of all in the magnets Fe and FeSn, at 1.7 and 2.6 times the measured."}, "notes": ["BoltzTraP2 interpolated the bands from 10500 irreducible k-points. The sums over the Fermi surface are at 300 K, without spin–orbit coupling. The plasma frequency is Drude's, unscreened. All electrons are taken to have one mean free path λ, which isn't calculated. Correlations that make electrons heavier are left out."], "values": {"plasma_frequency_eV": 4.31, "rms_fermi_velocity_1e5_m_per_s": 5.03, "resistivity_times_mean_free_path_1e-16_ohm_m2": 13.9, "lowest_plasma_frequency_eV": 4.28, "highest_plasma_frequency_eV": 4.38, "resistivity_times_mean_free_path_along_best_axis_1e-16_ohm_m2": 13.7, "resistivity_times_mean_free_path_along_worst_axis_1e-16_ohm_m2": 14.1}, "structure": {"cell": {"a": 5.494, "c": 7.694}, "sites": [["Ba", "1a", 0, 0, 0], ["La", "1b", 0, 0, 0.5], ["La", "1c", 0.5, 0.5, 0], ["La", "1d", 0.5, 0.5, 0.5], ["Ag", "4i", 0, 0.5, 0.2718]], "relaxed_in": "r²SCAN", "starting_structure": "a calculated one from the Alexandria database"}, "ground_state": {"method": "r²SCAN", "program": "dft", "energy_above_hull_meV_per_atom": 45, "magnetic_order": "none"}, "notes_on_the_results": {"notes": ["The plasma frequency is 4.28 eV in the ab plane and 4.38 along c, with a root mean square of 4.31. On their own k-mesh, these sums have 0.82 states per eV and atom at the Fermi level.", "The resistivity times λ is 14.1 × 10⁻¹⁶ Ω m² in the ab plane and 13.7 along c, with a harmonic mean of 13.9."]}, "run_times": {"this_property": ["r²SCAN single point with band energies (8 atoms, 245 k-points, bands at 42 k-points): 20 s on 4 vCPUs (AMD EPYC).", "r²SCAN single point with band energies, 22 runs (8 atoms, 245 k-points): from 9 s (bands at 100 k-points) to 45 s (bands at 1,313 k-points) on 16 vCPUs (AMD EPYC), summing to 9.4 min.", "BoltzTraP2, band interpolation and Boltzmann transport, 5 runs (8 atoms, 6 bands): from 4 s (42 irreducible k-points) to 21 s (1,443 irreducible k-points) on 4 vCPUs (AMD EPYC), summing to 47 s.", "BoltzTraP2, band interpolation and Boltzmann transport, 2 runs (8 atoms, 6 bands): 77 s (3,825 irreducible k-points) and 10 min (10,500 irreducible k-points) on 32 vCPUs (AMD EPYC).", "Together these used 8.6 vCPU-hours."]}}